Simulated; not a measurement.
{"property": "binding energies and charge levels of a defect pair", "host": "wurtzite BeO", "formula": "BeO", "space_group": "P6_3mc", "defect": "a vacancy of Be next to an interstitial H", "symbol": "v_Be–H_i", "method": "The defects' values and the gaps are calculated by DFT, and not measured. The main ones are the hybrid HSE06's, with PBE0's and r²SCAN's beside them where those were obtained. The program is the DFT code, a plane-wave PAW code, at 420 eV, with one mean-value k-point in each supercell. In every functional the cell is held at r²SCAN's lattice, and the host's sites and the distances between them are r²SCAN's. At each charge r²SCAN relaxed many starts in the small cell (sites, bonds made or broken, spins and random moves), and the best of those in the main cell. HSE06 then relaxed the best few at the charges that might be stable, with further starts where a carrier might settle on one atom. PBE0, whose gap is wider, relaxed HSE06's lowest states again. Charged cells have Kumagai and Oba's correction (Phys. Rev. B 89, 195205), by our own code, with the static permittivity. Band edges are the perfect crystal's in the same functional, a hybrid's from a coarse mesh plus r²SCAN's change to a fine one, and they aren't shifted to the measured gap. As a check of the size, r²SCAN's lowest structures were relaxed again in the large cell. There is no spin–orbit coupling, dispersion term or vibrational energy. Each run's spin is collinear and fixed. Open shells with no net spin were tried only on dangling bonds in a covalent crystal, or where some moments had turned over by themselves. Holes on separate anions were mostly tried only with parallel spins, so their net spin is undecided.", "known_error": "Against 60 measured levels of pairs, most of them in Si and none a deep one in an oxide, this method's HSE06 missed by 0.09 eV on average and by at most 0.42, so close levels or spins may be in the wrong order, and 14 of the 60 came out metastable or at or beyond a band's edge. Against 18 measured binding energies HSE06 missed by 0.21 eV on average and by at most 0.74, nearly always binding too strongly. Other functionals' values weren't checked against measurements. Levels in wide-gap oxides and nitrides are probably less sure, since they move with the share of exact exchange. The large cell moved about 95% of r²SCAN's levels and bindings by 0.09 eV or less, though it tends to move a layered host's further. Searching 61 defects again, with three times the random moves, found a lower state in HSE06 for 5 of them, by 0.2 to 0.5 eV, and at 7 of 183 stable charges.", "definitions": "The two parts are nearest neighbours of their kinds of site, and an interstitial lies beside its partner or on an atom beside it. A binding energy is the separate parts' energy less the pair's, so it's positive where they attract. At a fixed charge the parts share it in the cheapest way that their counted states allow, which may leave a hole (h⁺) or an electron (e⁻) to the crystal. At a given Fermi level each has its own stable charge, and electrons come and go at that level. A neutral defect is the lowest of its neutral state and its charged ones with their carriers given to the crystal, at the band's edge or self-trapped. Each charge has the lowest sites, shape and spin that were found for it, so a level may join states on unlike sites. Levels are thermodynamic. Stable charges, structures and unlabelled values are HSE06's. A level at or just beyond an edge is of a localised state, and may lie inside the real gap, above all where HSE06's is too narrow. Another functional's values are for the same charges, from its own valence band, and may lie outside its own gap. They're left out where no such state was obtained in it, or its lowest isn't counted. A state isn't counted if a carrier has over 30% of its weight spread on the far half of the atoms, so shallow, hydrogen-like levels are missing, and such a donor or acceptor shows as charged across the gap. Nor is one in which the host breaks down at an extreme charge, by joining its anions with more holes than the parts bring or by further atoms leaving their sites, though most that have a milder charge's shape do count, as do most pairs with v_O at +2. Such states weren't searched in full. A state's energy is its cell's less the perfect cell's, with its electrons exchanged at the valence band's top and no reservoir for its atoms. Its nearest atoms are in Å from its middle. An atom's moment is the spin in its share of the cell, which can be a neighbour's dangling bond's. A small v is a vacancy.", "band_gap_eV": {"HSE06": 9.58, "PBE0": 10.33, "r2SCAN": 8.55}, "binding_energies": {"at_fixed_charge": [{"reaction": "v_Be(0) + H_i(+1) → v_Be–H_i(+1)", "binding_eV": {"HSE06": 2.1, "PBE0": 2.11, "r2SCAN": 2.14, "r2SCAN_in_the_large_cell": 2.14}}, {"reaction": "v_Be(-1) + H_i(+1) → v_Be–H_i(0)", "binding_eV": {"HSE06": 2.99, "PBE0": 3.0, "r2SCAN": 2.99, "r2SCAN_in_the_large_cell": 3.0}}, {"reaction": "v_Be(-2) + H_i(+1) → v_Be–H_i(-1)", "binding_eV": {"HSE06": 3.81, "PBE0": 3.82, "r2SCAN": 3.88, "r2SCAN_in_the_large_cell": 3.88}}, {"reaction": "v_Be(-2) + H_i(-1) → v_Be–H_i(-3)", "binding_eV": {"HSE06": -0.92, "PBE0": -0.92, "r2SCAN": -0.92, "r2SCAN_in_the_large_cell": -0.93}}], "by_fermi_level_in_HSE06": [{"fermi_level": "the valence band's top", "reaction": "v_Be(+1) + H_i(+1) + e⁻ → v_Be–H_i(+1)", "binding_eV": {"HSE06": 0.9}}, {"fermi_level": "mid-gap", "reaction": "v_Be(-2) + H_i(+1) → v_Be–H_i(-1)", "binding_eV": {"HSE06": 3.81}}, {"fermi_level": "the conduction band's bottom", "reaction": "v_Be(-2) + H_i(-1) → v_Be–H_i(-3)", "binding_eV": {"HSE06": -0.92}}], "between_neutral_defects_in_HSE06": {"binding_eV": {"HSE06": 7.46}, "with_their_carriers_in_the_crystal": []}}, "stable_charges_in_HSE06": [1, 0, -1, -3], "charge_transition_levels": [{"transition": "(+1/0)", "above_valence_band_eV": {"HSE06": 0.88, "PBE0": 1.26, "r2SCAN": 0.25, "r2SCAN_in_the_large_cell": 0.25}, "below_conduction_band_in_HSE06_eV": 8.7}, {"transition": "(0/-1)", "above_valence_band_eV": {"HSE06": 1.56, "PBE0": 1.95, "r2SCAN": 0.96, "r2SCAN_in_the_large_cell": 0.97}, "below_conduction_band_in_HSE06_eV": 8.01}, {"transition": "(-1/-3)", "above_valence_band_eV": {"HSE06": 7.87, "PBE0": 8.26, "r2SCAN": 7.06, "r2SCAN_in_the_large_cell": 7.06}, "below_conduction_band_in_HSE06_eV": 1.71}], "levels_of_metastable_charges_between": [{"transition": "(-2/-3)", "above_valence_band_eV": {"HSE06": 6.04, "r2SCAN": 5.74}, "below_conduction_band_in_HSE06_eV": 3.54}], "parts_alone": {"v_Be": {"stable_charges_in_HSE06": [1, 0, -1, -2], "charge_transition_levels": [{"transition": "(+1/0)", "above_valence_band_eV": {"HSE06": 1.19, "PBE0": 1.57, "r2SCAN": 0.47, "r2SCAN_in_the_large_cell": 0.46}, "below_conduction_band_in_HSE06_eV": 8.38}, {"transition": "(0/-1)", "above_valence_band_eV": {"HSE06": 1.77, "PBE0": 2.15, "r2SCAN": 1.11, "r2SCAN_in_the_large_cell": 1.11}, "below_conduction_band_in_HSE06_eV": 7.8}, {"transition": "(-1/-2)", "above_valence_band_eV": {"HSE06": 2.38, "PBE0": 2.77, "r2SCAN": 1.85, "r2SCAN_in_the_large_cell": 1.85}, "below_conduction_band_in_HSE06_eV": 7.19}]}, "H_i": {"stable_charges_in_HSE06": [1, -1], "charge_transition_levels": [{"transition": "(+1/-1)", "above_valence_band_eV": {"HSE06": 5.51, "PBE0": 5.89, "r2SCAN": 4.66, "r2SCAN_in_the_large_cell": 4.66}, "below_conduction_band_in_HSE06_eV": 4.07}], "levels_of_metastable_charges_between": [{"transition": "(+1/0)", "above_valence_band_eV": {"HSE06": 6.24, "r2SCAN": 5.29}, "below_conduction_band_in_HSE06_eV": 3.33}, {"transition": "(0/-1)", "above_valence_band_eV": {"HSE06": 4.77, "r2SCAN": 4.04}, "below_conduction_band_in_HSE06_eV": 4.81}]}}, "states": [{"method": "HSE06", "charge": 2, "stable_for_fermi_levels_eV": null, "net_spin_μB": 1, "structure": "One H lies between the sites, with 1 O at 0.97 Å. A 4-fold site of Be is empty, 0.79 Å from the H. Of the host's other atoms, these have drawn together: O–O from 2.69 to 1.49 Å. Of the host's other atoms, these have drawn apart: Be–O from 1.64 to 2.58 Å and Be–O from 1.64 to 2.59 Å. Its largest moments, in μB, are 0.81 on O.", "energy_eV": {"HSE06": 82.795}, "of_which_Kumagai_Oba_correction_eV": 0.864}, {"method": "HSE06", "charge": 1, "stable_for_fermi_levels_eV": [0.0, 0.88], "net_spin_μB": 2, "structure": "One H lies between the sites, with 1 O at 0.98 Å. A 4-fold site of Be is empty, 0.77 Å from the H. Its largest moments, in μB, are 0.80 on O, 0.78 on O and 0.13 on O.", "energy_eV": {"HSE06": 82.763}, "of_which_Kumagai_Oba_correction_eV": 0.196, "nearest_atoms": ["H 0.23 0.25 -0.18", "O 1.14 0.56 -0.38", "O -1.59 0.53 -0.35", "O -0.24 -2.02 -0.43", "O -0.24 -0.25 2.05", "Be 1.13 0.53 -2.09", "Be 1.13 2.15 0.19"], "next_state_found": {"method": "HSE06", "higher_by_eV": {"HSE06": 0.11}, "net_spin_μB": 2, "structure": "One H lies between the sites, with 1 O at 0.97 Å. A 4-fold site of Be is empty, 0.76 Å from the H. Its largest moments, in μB, are 0.60 on O, 0.60 on O and 0.54 on O."}}, {"method": "HSE06", "charge": 0, "stable_for_fermi_levels_eV": [0.88, 1.56], "net_spin_μB": 1, "structure": "One H lies between the sites, with 1 O at 0.99 Å. A 4-fold site of Be is empty, 0.73 Å from the H. Its largest moments, in μB, are 0.78 on O.", "energy_eV": {"HSE06": 83.643}, "of_which_Kumagai_Oba_correction_eV": 0, "nearest_atoms": ["H 0.00 -0.31 -0.18", "O 0.00 -1.28 -0.38", "O 1.44 1.12 -0.36", "O -1.44 1.12 -0.36", "O 0.00 0.32 2.06", "Be 0.00 -1.24 -2.08", "Be 1.39 -2.03 0.19", "Be -1.39 -2.03 0.19"]}, {"method": "HSE06", "charge": -1, "stable_for_fermi_levels_eV": [1.56, 7.87], "net_spin_μB": 0, "structure": "One H lies between the sites, with 1 O at 0.99 Å. A 4-fold site of Be is empty, 0.69 Å from the H.", "energy_eV": {"HSE06": 85.205}, "of_which_Kumagai_Oba_correction_eV": 0.289, "nearest_atoms": ["H 0.00 -0.32 -0.12", "O 0.00 -1.26 -0.43", "O -1.47 1.15 -0.47", "O 1.47 1.15 -0.47", "O 0.00 0.30 1.91", "Be 0.00 -1.21 -2.12", "Be 1.39 -2.01 0.14", "Be -1.39 -2.01 0.14"], "next_state_found": {"method": "HSE06", "higher_by_eV": {"HSE06": 0.03}, "net_spin_μB": 0, "structure": "One H lies between the sites, with 1 O at 0.99 Å. A 4-fold site of Be is empty, 0.70 Å from the H."}}, {"method": "HSE06", "charge": -2, "stable_for_fermi_levels_eV": null, "net_spin_μB": 1, "structure": "One H lies between the sites, with 3 Be at 1.68 to 1.98 Å and 4 O at 1.77 to 2.02 Å. A 4-fold site of Be is empty, 1.81 Å from the H. Its largest moments, in μB, are 0.58 on H.", "energy_eV": {"HSE06": 94.905}, "of_which_Kumagai_Oba_correction_eV": 1.075}, {"method": "HSE06", "charge": -3, "stable_for_fermi_levels_eV": [7.87, 9.58], "net_spin_μB": 0, "structure": "One H lies between the sites, with 3 Be at 1.39 to 1.41 Å. A 4-fold site of Be is empty, 2.20 Å from the H.", "energy_eV": {"HSE06": 100.944}, "of_which_Kumagai_Oba_correction_eV": 2.308, "nearest_atoms": ["H -0.67 0.39 -0.78", "Be 0.47 1.04 -1.24", "Be -0.66 -0.93 -1.24", "Be -1.80 1.04 -1.31", "O 2.17 -1.25 0.18", "O 0.67 -0.39 2.63", "O 0.70 1.42 0.27", "O -0.88 -1.32 0.27", "O -2.08 1.20 0.34", "O 0.77 -0.45 -2.00", "O -2.12 -0.43 -2.02", "O -0.69 2.05 -2.02", "Be -0.64 1.94 0.81", "Be -2.00 -0.41 0.81"], "next_state_found": {"method": "HSE06", "higher_by_eV": {"HSE06": 0.13}, "net_spin_μB": 0, "structure": "One H lies between the sites, with 2 Be at 1.33 Å. A 4-fold site of Be is empty, 1.35 Å from the H. Of the host's other atoms, these have drawn together: Be–Be from 2.69 to 2.03 Å. Of the host's other atoms, these have drawn apart: Be–O from 1.64 to 2.25 Å and Be–O from 1.64 to 2.24 Å."}}], "search": {"charges_tried": [-5, -4, -3, -2, -1, 0, 1, 2], "r2SCAN_relaxations_in_the_small_cell": 510, "r2SCAN_relaxations_in_the_main_cell": 48, "HSE06_relaxations": 23}, "host_crystal": {"lattice": "relaxed in r²SCAN", "primitive_cell_Å": ["2.6903 0.0000 0.0000", "-1.3452 2.3299 0.0000", "0.0000 0.0000 4.3696"], "atoms_Å": ["Be 0.0000 1.5532 0.0005", "Be 1.3452 0.7766 2.1854", "O 0.0000 1.5532 1.6512", "O 1.3452 0.7766 3.8360"], "static_permittivity_in_r2SCAN_xx_yy_zz": [6.7, 6.7, 7.5], "supercells": {"small": {"atoms": 104, "nearest_image_Å": 9.7}, "main": {"atoms": 224, "nearest_image_Å": 12.5, "matrix": [[-3, -5, 1], [-5, -3, -1], [4, 1, -2]], "k_point": [0.105, -0.188, -0.333]}, "large": {"atoms": 456, "nearest_image_Å": 16}}}, "notes_on_the_results": {"notes_with_values_in_HSE06_unless_they_name_another_method": ["As the cell gives it, H_i would also take the charge -3 within 0.3 eV of the conduction band. That isn't counted, as those electrons may be the host's own, and so may those of any level as near to that band."]}, "run_times": ["search of many r²SCAN relaxations, four at a time, in the small cell, 12 runs (103 to 105 atoms): 575 to 1,245 s each on 16 vCPUs (AMD EPYC).", "r²SCAN relaxation, in the main cell, 49 runs: 31 to 269 s each on 8 vCPUs (AMD EPYC, Intel Xeon).", "HSE06 band edges, in the primitive cell (4 atoms): 8 s on 32 vCPUs (AMD EPYC).", "r²SCAN band edges, in the primitive cell, 2 runs (4 atoms): 6 to 8 s each on 32 vCPUs (AMD EPYC).", "HSE06 relaxation, in the main cell, 24 runs: 5 to 19 s each on one H100.", "r²SCAN relaxation, in the large cell, 6 runs: 4 to 9 s each on one H100.", "PBE0 relaxation, in the main cell, 6 runs: 5 to 8 s each on one H100.", "PBE0 band edges, in the primitive cell (4 atoms): 6 s on 32 vCPUs (AMD EPYC)."]}